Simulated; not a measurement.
{"material": "amorphous SiO₂/largely crystalline HfO₂ with an oxide layer of 50% Ce and 50% Ge", "family": "dipole layers between amorphous silica and largely crystalline hafnia", "design": {"dopant": "Ge", "codopant": "Ce", "share": 50}, "added_cations_1e14_per_cm2": {"Ce": 3.63, "Ge": 3.63}, "method": "Learned potentials made this structure. NEP89 quenched the two films, and PET-MAD relaxed them, and then, with every mass set to 25 u, melted the middle of the stack at 5000 K, held it at 3200 K for 4.5 ps, cooled it to 1400 K in 9 ps and then to 100 K, and relaxed it. r²SCAN at 500 eV (PAW, Γ point, dipole correction) then relaxed it for up to 12 steps, towards 0.12 eV/Å. Atoms tagged 0 stayed where the potentials put them, and those tagged 2 moved as one body. The undoped stacks' and crystalline oxides' values were calculated beforehand in the DFT code, with the same PAW files. A threshold shift is the vacuum step of a blank, which is the same stack with a layer of HfO₂, less this stack's.", "check_against_measurements": "This method missed its check: for six elements, differences between mean shifts were 0.32 V off, where 0.25 was allowed and predicting no change gives 0.44. That supports a large change's direction, and not its size. The other quantities are unchecked. No measured shift was compared for Ce. No measured shift was compared for Ge.", "limits": "There is no silicon channel, gate metal or fixed charge, and the layer was put at the interface by hand. The potentials have no explicit long-range electrostatics. PET-MAD's energies favour large dipoles more than r²SCAN's do, so it probably exaggerates differences between layers. The slab's free faces can set its gap. The melt's height is fixed by an assumed volume for each oxide, which the added thickness mostly repeats.", "note": "This is one small glass. Its step scatters from glass to glass by 0.6 to 1.2 V, depending on the layer, so only the mean of many is a prediction. A state's shares are as the DFT code divides it among the atoms, and another division would give other shares.", "zero_of_the_shifts": "The blank only adds HfO₂ to HfO₂, which should shift nothing, yet its vacuum step lies 0.26 ± 0.05 V from that of the stack with no layer, for an unknown cause. So the zero of these shifts is unsure by about that much, and those from the blank were mostly more negative than the measured ones.", "threshold_shift_of_all_cells_V": {"mean": -0.392, "standard_error": 0.061, "cells": 122, "mean_from_the_stack_with_no_layer": -0.126}, "r2SCAN": {"vacuum_step_hafnia_less_silica_eV": -0.679, "slab_gap_eV": 1.464, "highest_filled_state_shares": {"O": 0.95, "Si": 0.0, "Hf": 0.04, "Ce": 0.0, "Ge": 0.0}, "lowest_empty_state_shares": {"O": 0.04, "Si": 0.0, "Hf": 0.0, "Ce": 0.96, "Ge": 0.0}, "threshold_shift_V": -0.948, "largest_force_left_eV_per_angstrom": 0.101, "dopants": {"Ce": {"effective_coordination_number": 4.86, "oxygen_bond_angstrom": 2.213, "share_of_its_oxygens_on_Si": 0.32, "share_of_its_oxygens_on_Hf": 0.63}, "Ge": {"effective_coordination_number": 4.46, "oxygen_bond_angstrom": 1.783, "share_of_its_oxygens_on_Si": 0.24, "share_of_its_oxygens_on_Hf": 0.65}}, "Si_O_Si_bridges": 42, "oxygens_on_one_Si": 12, "O_O_bonds": 0}, "structure_from_the_learned_potentials": {"cell_angstrom": [10.5, 10.5, 30.0], "elements": "O O O Si O Si Si Si O O O O O O Si O Si Si O O O O O O Si O Si O O Si Si Si O Si O O O Si Si O O O O O O O O Si O O O Si O Si O O O O O O Si O Si O Si O Si O Si O Si O O O O O O O Hf O O O O O O Hf Hf Hf O Hf O Hf O O Hf O O O O O O O O O O Hf O O Hf O O O O Hf O Hf Hf O O O O Hf O Hf O O Hf O O O Hf Hf O O Hf Hf Hf Hf O Hf Hf O O Hf O O O O O Ce Ge O O O O Ge O Ce Ge Ce O O Ce Ge O O O O", "tags": "101000111111111001111000110001010101111100111011101011100000001001110000112112112122122211111222121211211222112211112222212112211111212222212221111111111111111111111111", "positions_angstrom": [[5.016, 10.03, 12.563], [4.009, 0.845, 6.077], [10.408, 9.534, 12.216], [4.506, 9.771, 6.192], [3.148, 3.468, 6.544], [2.521, 4.906, 7.141], [3.051, 5.069, 10.07], [9.196, 2.977, 9.592], [5.766, 2.548, 10.774], [7.812, 7.546, 15.522], [6.673, 4.024, 12.9], [1.38, 7.419, 12.963], [1.518, 5.124, 10.512], [5.416, 7.888, 14.493], [7.042, 4.346, 14.466], [4.399, 2.02, 8.437], [7.486, 9.611, 6.384], [4.34, 2.266, 10.074], [5.858, 9.535, 18.869], [3.597, 1.068, 10.902], [7.603, 9.697, 12.217], [7.993, 0.663, 6.242], [10.472, 0.589, 6.627], [8.596, 8.468, 5.969], [6.141, 9.314, 11.664], [5.839, 7.686, 11.703], [9.773, 7.464, 6.525], [3.448, 8.718, 5.481], [9.188, 4.302, 8.654], [3.545, 0.11, 12.192], [3.411, 1.947, 7.14], [6.226, 7.094, 15.668], [0.634, 7.739, 5.636], [3.144, 1.531, 14.902], [2.069, 1.305, 7.798], [2.94, 0.54, 13.616], [10.118, 4.777, 12.221], [8.943, 8.836, 11.897], [0.748, 3.986, 11.417], [8.119, 3.235, 10.751], [2.666, 6.396, 6.433], [0.243, 10.16, 9.022], [8.917, 8.652, 10.268], [3.54, 3.599, 10.456], [1.794, 3.32, 12.478], [9.349, 5.873, 6.452], [5.893, 9.808, 10.136], [1.192, 8.574, 11.856], [0.94, 8.004, 10.362], [8.902, 1.745, 8.52], [2.661, 9.285, 11.83], [9.834, 4.478, 7.166], [3.902, 6.288, 10.734], [6.704, 3.776, 11.3], [0.12, 2.866, 10.389], [1.863, 9.152, 7.321], [10.144, 7.732, 8.102], [6.03, 9.548, 5.611], [9.42, 3.087, 6.361], [0.948, 4.583, 7.315], [9.185, 1.55, 6.92], [3.348, 5.159, 8.498], [5.491, 6.603, 10.519], [7.209, 9.273, 7.946], [2.166, 7.961, 6.207], [6.942, 2.949, 15.312], [10.292, 8.642, 9.409], [6.308, 5.216, 10.596], [1.078, 0.036, 7.682], [4.611, 9.432, 7.79], [5.838, 8.989, 8.744], [5.655, 7.423, 9.133], [5.52, 7.466, 17.054], [2.985, 4.377, 20.282], [1.661, 4.295, 24.467], [5.452, 2.77, 18.828], [5.808, 7.828, 20.755], [4.1, 0.786, 24.517], [1.146, 2.598, 17.032], [8.188, 4.355, 20.3], [1.696, 2.548, 22.51], [0.986, 0.613, 17.696], [1.66, 0.795, 24.463], [6.912, 7.789, 24.468], [0.635, 0.693, 20.845], [5.537, 4.289, 22.994], [0.289, 4.292, 22.991], [8.206, 6.038, 24.091], [7.557, 1.21, 17.477], [6.853, 2.59, 20.385], [2.736, 7.601, 15.726], [1.92, 6.114, 20.392], [9.714, 2.074, 16.476], [4.102, 4.288, 24.518], [5.537, 0.787, 22.994], [9.35, 0.791, 24.519], [5.846, 0.807, 20.854], [1.698, 9.54, 22.509], [2.924, 6.318, 18.457], [9.353, 4.29, 24.517], [0.495, 7.95, 20.948], [5.482, 5.854, 19.023], [9.669, 2.543, 22.701], [0.519, 4.193, 20.828], [0.81, 8.659, 18.697], [8.204, 9.538, 24.093], [9.674, 9.543, 22.704], [4.42, 2.538, 22.704], [7.184, 9.628, 20.389], [8.724, 7.118, 18.138], [6.947, 6.04, 22.508], [9.672, 6.04, 22.698], [2.684, 2.58, 18.487], [4.104, 4.355, 18.622], [8.59, 4.795, 14.607], [9.748, 4.411, 19.009], [8.202, 2.54, 24.094], [4.422, 9.537, 22.701], [6.948, 9.534, 22.51], [6.912, 4.292, 24.464], [1.662, 7.788, 24.461], [9.356, 0.668, 18.273], [1.698, 6.036, 22.505], [1.972, 5.868, 16.622], [1.686, 2.18, 15.191], [4.422, 6.038, 22.701], [0.286, 0.793, 22.994], [3.249, 9.335, 18.392], [3.087, 0.74, 20.24], [5.764, 4.283, 20.989], [1.925, 9.5, 20.311], [1.646, 2.413, 20.344], [9.354, 7.788, 24.514], [8.317, 7.499, 20.611], [0.289, 7.789, 22.989], [5.54, 7.787, 22.994], [2.953, 6.037, 24.09], [2.952, 2.539, 24.092], [4.102, 7.787, 24.518], [6.92, 5.966, 20.455], [2.954, 9.536, 24.092], [6.946, 2.538, 22.511], [6.909, 0.788, 24.464], [4.658, 7.782, 18.895], [0.133, 7.188, 16.012], [0.201, 6.19, 19.306], [0.584, 4.521, 17.332], [10.486, 2.502, 18.97], [3.103, 7.812, 20.515], [1.587, 9.333, 16.764], [2.742, 4.04, 13.78], [8.213, 1.149, 20.003], [3.329, 4.433, 16.764], [3.935, 2.847, 14.318], [9.626, 9.577, 16.733], [9.103, 7.902, 16.639], [1.614, 5.065, 14.711], [10.034, 6.089, 13.866], [8.045, 2.673, 16.634], [4.433, 0.79, 18.514], [8.964, 9.473, 19.353], [6.152, 5.51, 15.186], [3.634, 7.354, 13.629], [9.76, 7.807, 19.536], [8.213, 4.012, 17.729], [3.589, 0.706, 16.223], [3.806, 5.336, 13.255], [8.894, 7.453, 12.688]]}, "structure_after_r2SCAN": {"cell_angstrom": [10.5, 10.5, 30.0], "elements": "O O O Si O Si Si Si O O O O O O Si O Si Si O O O O O O Si O Si O O Si Si Si O Si O O O Si Si O O O O O O O O Si O O O Si O Si O O O O O O Si O Si O Si O Si O Si O Si O O O O O O O Hf O O O O O O Hf Hf Hf O Hf O Hf O O Hf O O O O O O O O O O Hf O O Hf O O O O Hf O Hf Hf O O O O Hf O Hf O O Hf O O O Hf Hf O O Hf Hf Hf Hf O Hf Hf O O Hf O O O O O Ce Ge O O O O Ge O Ce Ge Ce O O Ce Ge O O O O", "tags": "101000111111111001111000110001010101111100111011101011100000001001110000112112112122122211111222121211211222112211112222212112211111212222212221111111111111111111111111", "positions_angstrom": [[4.99, 9.973, 12.557], [4.009, 0.845, 6.077], [10.383, 9.5, 12.225], [4.506, 9.771, 6.192], [3.148, 3.468, 6.544], [2.521, 4.906, 7.141], [3.066, 5.029, 10.076], [9.187, 2.969, 9.576], [5.774, 2.489, 10.721], [7.555, 7.387, 15.477], [6.567, 3.975, 12.832], [1.274, 7.363, 12.951], [1.534, 5.068, 10.533], [5.203, 7.722, 14.497], [6.91, 4.205, 14.414], [4.399, 2.02, 8.437], [7.486, 9.611, 6.384], [4.33, 2.213, 10.072], [5.521, 9.23, 18.834], [3.584, 1.01, 10.901], [7.583, 9.674, 12.239], [7.993, 0.663, 6.242], [10.472, 0.589, 6.627], [8.596, 8.468, 5.969], [6.13, 9.275, 11.668], [5.874, 7.646, 11.694], [9.773, 7.464, 6.525], [3.448, 8.718, 5.481], [9.188, 4.302, 8.654], [3.515, 0.016, 12.169], [3.411, 1.947, 7.14], [6.001, 6.883, 15.662], [0.634, 7.739, 5.636], [2.958, 1.341, 14.908], [2.069, 1.305, 7.798], [2.864, 0.386, 13.586], [10.091, 4.672, 12.166], [8.913, 8.812, 11.89], [0.74, 3.896, 11.373], [8.117, 3.22, 10.738], [2.666, 6.396, 6.433], [0.243, 10.16, 9.022], [8.89, 8.676, 10.255], [3.544, 3.554, 10.455], [1.734, 3.154, 12.425], [9.349, 5.873, 6.452], [5.89, 9.795, 10.144], [1.147, 8.528, 11.839], [0.896, 7.969, 10.346], [8.902, 1.745, 8.52], [2.642, 9.183, 11.791], [9.834, 4.478, 7.166], [3.915, 6.245, 10.753], [6.679, 3.738, 11.242], [0.127, 2.809, 10.317], [1.863, 9.152, 7.321], [10.144, 7.732, 8.102], [6.03, 9.548, 5.611], [9.42, 3.087, 6.361], [0.948, 4.583, 7.315], [9.185, 1.55, 6.92], [3.348, 5.159, 8.498], [5.498, 6.583, 10.509], [7.209, 9.273, 7.946], [2.166, 7.961, 6.207], [6.8, 2.75, 15.146], [10.264, 8.649, 9.402], [6.302, 5.181, 10.535], [1.078, 0.036, 7.682], [4.611, 9.432, 7.79], [5.838, 8.989, 8.744], [5.655, 7.423, 9.133], [5.249, 7.198, 17.031], [2.616, 4.093, 20.272], [1.277, 3.981, 24.427], [5.123, 2.448, 18.79], [5.427, 7.512, 20.712], [3.716, 0.472, 24.477], [0.871, 2.313, 16.993], [7.808, 4.047, 20.194], [1.312, 2.234, 22.47], [0.725, 0.327, 17.686], [1.276, 0.481, 24.423], [6.529, 7.475, 24.428], [0.249, 0.382, 20.784], [5.154, 3.975, 22.954], [-0.094, 3.977, 22.951], [7.822, 5.724, 24.051], [7.3, 0.914, 17.35], [6.499, 2.283, 20.361], [2.478, 7.342, 15.715], [1.557, 5.823, 20.37], [9.482, 1.779, 16.387], [3.719, 3.974, 24.478], [5.154, 0.473, 22.954], [8.967, 0.476, 24.479], [5.484, 0.495, 20.801], [1.314, 9.225, 22.469], [2.588, 6.035, 18.437], [8.97, 3.976, 24.477], [0.111, 7.67, 20.908], [5.135, 5.555, 18.973], [9.285, 2.228, 22.661], [0.139, 3.864, 20.785], [0.474, 8.345, 18.642], [7.82, 9.223, 24.053], [9.29, 9.229, 22.664], [4.037, 2.223, 22.664], [6.835, 9.32, 20.348], [8.429, 6.838, 18.055], [6.564, 5.726, 22.468], [9.288, 5.726, 22.658], [2.369, 2.292, 18.495], [3.78, 4.03, 18.647], [8.44, 4.694, 14.579], [9.411, 4.105, 18.955], [7.819, 2.226, 24.054], [4.039, 9.222, 22.661], [6.565, 9.22, 22.47], [6.528, 3.978, 24.424], [1.278, 7.474, 24.421], [9.046, 0.372, 18.231], [1.315, 5.722, 22.465], [1.706, 5.574, 16.626], [1.456, 1.882, 15.164], [4.039, 5.723, 22.661], [-0.097, 0.479, 22.954], [2.921, 9.031, 18.347], [2.717, 0.426, 20.23], [5.377, 3.969, 20.931], [1.553, 9.197, 20.286], [1.276, 2.104, 20.316], [8.97, 7.474, 24.474], [7.932, 7.198, 20.533], [-0.094, 7.475, 22.949], [5.157, 7.473, 22.954], [2.57, 5.723, 24.05], [2.569, 2.225, 24.052], [3.719, 7.473, 24.478], [6.553, 5.653, 20.426], [2.57, 9.222, 24.052], [6.562, 2.224, 22.471], [6.526, 0.474, 24.424], [4.322, 7.479, 18.868], [-0.112, 6.945, 15.976], [-0.17, 5.883, 19.307], [0.315, 4.241, 17.308], [10.156, 2.203, 18.907], [2.729, 7.517, 20.487], [1.286, 9.055, 16.736], [2.619, 3.882, 13.756], [7.844, 0.857, 19.915], [3.039, 4.132, 16.762], [3.741, 2.686, 14.39], [9.365, 9.32, 16.684], [8.851, 7.649, 16.596], [1.43, 4.851, 14.662], [9.908, 5.956, 13.798], [7.813, 2.37, 16.515], [4.087, 0.479, 18.52], [8.624, 9.18, 19.31], [5.96, 5.315, 15.149], [3.434, 7.198, 13.667], [9.4, 7.507, 19.492], [7.946, 3.707, 17.611], [3.39, 0.507, 16.226], [3.661, 5.184, 13.236], [8.857, 7.404, 12.631]]}, "run_times": ["melt and quench of 2 cells with the learned potential PET-MAD, 64 runs (168 atoms): 2,917 to 5,629 s each on 4 vCPUs (AMD EPYC, Intel Xeon).", "r²SCAN relaxation, 128 runs (168 atoms): 474 to 12,619 s each on 16 vCPUs (AMD EPYC, Intel Xeon).", "HSE06 single point, 4 runs (168 atoms): 518 to 1,249 s each on 16 vCPUs (AMD EPYC, Intel Xeon)."]}